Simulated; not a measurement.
{"formula": "Ba12Rh2Ag5", "space_group": "C2/m", "property": "electric field gradients and quadrupole couplings", "method": {"name": "r²SCAN", "program": "dft", "known_error": "In our tests on 74 crystals, 83 quadrupole couplings of various elements lay typically 10% from the measured ones, and within 25% four times in five, though small ones can be far off."}, "notes": ["The gradients are for atoms at rest. Vzz is the tensor's principal value of largest size. A coupling is the size of eQVzz/h, for the isotope's tabulated quadrupole moment Q (Stone, IAEA, INDC(NDS)-0833, 2021). A site's number counts its element's sites in the structure's order."], "caution": "Some of these results are doubtful; see the notes after them.", "values": {"sites": {"Ba1": {"Vzz_1e21_V_per_m2": 6.31, "asymmetry": 0.7, "Vzz_axis": "at 89° to its shortest bond (to Rh)", "isotope": "137Ba", "quadrupole_coupling_size_MHz": 36.0, "highest_NQR_line_MHz": 19.4}, "Ba2": {"Vzz_1e21_V_per_m2": -3.05, "asymmetry": 0.22, "Vzz_axis": "at 89° to its shortest bond (to Rh)", "isotope": "137Ba", "quadrupole_coupling_size_MHz": 17.4, "highest_NQR_line_MHz": 8.77}, "Ba3": {"Vzz_1e21_V_per_m2": 2.19, "asymmetry": 0.82, "Vzz_axis": "at 65° to its shortest bond (to Ag)", "isotope": "137Ba", "quadrupole_coupling_size_MHz": 12.5, "highest_NQR_line_MHz": 6.91}, "Ba4": {"Vzz_1e21_V_per_m2": 2.58, "asymmetry": 0.24, "Vzz_axis": "at 59° to its shortest bond (to Rh)", "isotope": "137Ba", "quadrupole_coupling_size_MHz": 14.7, "highest_NQR_line_MHz": 7.44}, "Rh": {"Vzz_1e21_V_per_m2": 3.07, "asymmetry": 0.79}, "Ag1": {"Vzz_1e21_V_per_m2": -5.61, "asymmetry": 0.06}, "Ag2": {"Vzz_1e21_V_per_m2": -1.46, "asymmetry": 0.62}, "Ag3": {"Vzz_1e21_V_per_m2": 0.8, "asymmetry": 0.35}}}, "structure": {"cell": {"a": 18.757, "b": 8.847, "c": 10.587, "beta": 106.31}, "sites": [["Ba", "4i", 0.0055, 0, 0.8108], ["Ba", "4i", 0.4993, 0, 0.2068], ["Ba", "8j", 0.1496, 0.2475, 0.5687], ["Ba", "8j", 0.1659, 0.2608, 0.0901], ["Rh", "4g", 0, 0.256, 0], ["Ag", "2c", 0, 0, 0.5], ["Ag", "4i", 0.3018, 0, 0.6409], ["Ag", "4i", 0.3095, 0, 0.1636]], "relaxed_in": "r²SCAN", "starting_structure": "a calculated one from the Alexandria database"}, "ground_state": {"method": "r²SCAN", "program": "dft", "energy_above_hull_meV_per_atom": 44, "magnetic_order": "none"}, "notes_on_the_results": {"notes": ["At Rh, Ag1, Ag2 and Ag3, a coarser mesh of k-points may change the gradient by up to a quarter, or by 0.04 × 10²¹ V/m² where it is small.", "Where the asymmetry is near 1, Vzz's sign and axis say little."]}, "run_times": {"this_property": ["r²SCAN single point with electric field gradients, 2 runs (19 atoms): 23 s (120 k-points) and 86 s (240 k-points) on 16 vCPUs."]}}